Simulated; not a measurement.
{"formula": "K4CuV5O15Cl", "space_group": "P4", "property": "orbital make-up of the electronic states", "method": {"name": "r²SCAN+U (U = 3 eV on Cu and 1 eV on V), with Löwdin's projections of the states", "program": "our DFT code", "known_error": "In our tests on eleven compounds of Cr to Ni, VASP's U, which acts on other orbitals than our DFT code's, gave the d states 1 to 9 points more of the valence edge, in one made the lowest empty state another band's, and moved the d states' centre up by up to 0.4 eV and the anion's p down by up to 0.6 in the five where those were compared, while another choice of orbitals often changes a share by 10 to 60% of itself."}, "notes": ["Our DFT code projects the states on free atoms' orbitals, made orthogonal by Löwdin's method, and our own script averages over energy, so counts and shares are approximate.", "A shell's centre is the mean energy of the middle 80% of its filled states, over all its element's atoms, and its marks are the means around their 10% and 90% points. Its count includes its share of the bonds, so a formally empty shell has one too.", "What a shell has below the lowest energy that is counted, as in the 2s bands of N, O and F, is left out, so its count can be short.", "Energies are from the valence-band top, and states are counted down to −12 eV, or −17 for K 3p. A shell may have gaps between its marks, so its centre is a mean and needn't be a level. Weight in a distant band can pull a mark far out, and the centre too.", "The U lowers the filled states of the shell that it acts on and raises the empty ones, so these figures depend on its size.", "The shares of the highest filled and the lowest empty state are means over any states that are degenerate with them. Those within 0.3 eV can differ, since a flatter band nearby can outweigh that state.", "The rest of the states lies in shells that aren't named, such as most elements' outer s, or in no orbital, as between the atoms. Most metals' empty p shells aren't projected on, so their neighbours' counts and shares take in part of that weight.", "The remaining notes are on the crystal's structure and ground state.", "In our tests on ten oxides and oxychlorides of divalent Cu, the gap in r²SCAN with a U missed measured ones by 0.4 eV on average, and was from 1.0 too narrow to 0.4 too wide.", "r²SCAN+U can choose the wrong magnetic order, or give one to a crystal that really has none."], "caution": "The crystal's structure or ground state is in some doubt; see the notes after the results.", "structure": {"cell": {"a": 8.86, "c": 5.453}, "sites": [["K", "4d", 0.1533, 0.3148, 0], ["Cu", "1a", 0, 0, 0.4085], ["V", "1b", 0.5, 0.5, 0.4375], ["V", "4d", 0.1382, 0.6297, 0.4699], ["O", "1b", 0.5, 0.5, 0.7273], ["O", "2c", 0, 0.5, 0.3503], ["O", "4d", 0.0938, 0.8019, 0.3677], ["O", "4d", 0.1396, 0.6217, 0.7691], ["O", "4d", 0.314, 0.5821, 0.345], ["Cl", "1a", 0, 0, 0.8704]], "relaxed_in": "r²SCAN+U (U = 3 eV on Cu and 1 eV on V)", "starting_structure": "a measured one from the Crystallography Open Database"}, "values": {"filled_shells": {"K 3p": {"electrons_per_atom": 6.0, "centre_eV": -12.11, "lower_mark_eV": -12.2, "upper_mark_eV": -12.0}, "Cu 3d": {"electrons_per_atom": 9.1, "centre_eV": -3.76, "lower_mark_eV": -5.7, "upper_mark_eV": -1.7}, "V 3d": {"electrons_per_atom": 2.9, "centre_eV": -4.23, "lower_mark_eV": -5.4, "upper_mark_eV": -2.6}, "O 2p": {"electrons_per_atom": 4.8, "centre_eV": -3.24, "lower_mark_eV": -5.1, "upper_mark_eV": -1.7}, "Cl 3p": {"electrons_per_atom": 5.7, "centre_eV": -1.13, "lower_mark_eV": -2.9, "upper_mark_eV": -0.6}}, "shares_within_0.3_eV_of_the_valence_band_top_percent": {"Cl 3p": 52, "Cu 3d": 29, "O 2p": 15, "V 3d": 2, "the rest": 3}, "shares_within_0.3_eV_of_the_conduction_band_bottom_percent": {"V 3d": 78, "O 2p": 17, "Cu 3d": 3, "the rest": 2}, "shares_of_the_highest_filled_state_percent": {"Cl 3p": 51, "Cu 3d": 30, "O 2p": 14, "V 3d": 2, "the rest": 3}, "shares_of_the_lowest_empty_state_percent": {"V 3d": 81, "O 2p": 16, "Cu 3d": 1, "the rest": 2}, "other_spins_edge_below_the_valence_band_top_eV": 0.35, "other_spins_edge_above_the_conduction_band_bottom_eV": 0.01, "top_and_bottom_have_opposite_spins": false}, "ground_state": {"method": "r²SCAN+U", "program": "our DFT code", "energy_above_hull_meV_per_atom": 0, "magnetic_order": "ferromagnetic", "kind_of_order_is_decided_in_this_method": false}, "notes_on_the_results": {"notes": ["The highest energy at which K 3p holds most of the states is −11.98 eV, and the next band begins 5.35 eV above that.", "The remaining notes are on the crystal's structure and ground state.", "The magnetic order is undecided, since the lowest states are too close to rank with confidence.", "The gap depends on the order: in r²SCAN+U and on the same k-points, another state, with opposed spins and no net moment, has a gap that is 0.15 eV wider.", "The electrons with a U may settle in several states, and this is the lowest that a search found in this cell."]}, "run_times": {"this_property": ["Our DFT code, r²SCAN+U single point with density of states (26 atoms, 45 k-points, 490-point k-mesh for the density of states, spin-polarised): 4.0 min on 16 vCPUs (AMD EPYC)."]}}